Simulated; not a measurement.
{"formula": "K2FeP2O7", "space_group": "P-42_1m", "property": "electric field gradients and quadrupole couplings", "method": {"name": "r²SCAN+U (U = 2.5 eV on Fe)", "program": "dft", "known_error": "In our tests on 74 crystals, none a known magnet or with a U, 83 quadrupole couplings lay typically 10% from the measured ones, but small ones can be far off, and in four salts with nearly degenerate d orbitals Fe's Mössbauer splittings were mostly 1.6 to 3 times too large."}, "notes": ["The gradients are for atoms at rest. Vzz is the tensor's principal value of largest size. A coupling is the size of eQVzz/h, for the isotope's tabulated quadrupole moment Q (Stone, IAEA, INDC(NDS)-0833, 2021). A site's number counts its element's sites in the structure's order.", "The gradients are those of the magnetic state, whose order, uneven filling of the orbitals or slight distortion can give a site a gradient or an asymmetry that the structure's symmetry forbids. Where it makes a site's atoms differ, the largest is given. An NQR line leaves out the hyperfine field of that order, which would split it.", "The remaining notes are on the crystal's structure and ground state.", "In our tests on oxides, the gap in r²SCAN with a U missed measured ones by 0.5 eV on average, and was about as often too wide as too narrow.", "r²SCAN+U can choose the wrong magnetic order, or give one to a crystal that really has none."], "caution": "The crystal's structure or ground state is in some doubt; see the notes after the results.", "values": {"sites": {"K": {"Vzz_1e21_V_per_m2": 1.29, "asymmetry": 0.47, "Vzz_axis": "at right angles to c", "isotope": "39K", "quadrupole_coupling_size_MHz": 1.88, "highest_NQR_line_MHz": 0.972}, "Fe": {"Vzz_1e21_V_per_m2": -12.3, "asymmetry": 0.0}, "P": {"Vzz_1e21_V_per_m2": 6.34, "asymmetry": 0.44}, "O1": {"Vzz_1e21_V_per_m2": 13.5, "asymmetry": 0.33, "isotope": "17O", "quadrupole_coupling_size_MHz": 8.35, "highest_NQR_line_MHz": 2.45}, "O2": {"Vzz_1e21_V_per_m2": 7.7, "asymmetry": 0.05, "isotope": "17O", "quadrupole_coupling_size_MHz": 4.77, "highest_NQR_line_MHz": 1.43}, "O3": {"Vzz_1e21_V_per_m2": 9.02, "asymmetry": 0.21, "isotope": "17O", "quadrupole_coupling_size_MHz": 5.58, "highest_NQR_line_MHz": 1.66}}}, "structure": {"cell": {"a": 8.118, "c": 5.511}, "sites": [["K", "4e", 0.1656, 0.6656, 0.4897], ["Fe", "2a", 0, 0, 0], ["P", "4e", 0.3665, 0.8665, 0.0389], ["O", "2c", 0, 0.5, 0.863], ["O", "4e", 0.3643, 0.8643, 0.7675], ["O", "8f", 0.0763, 0.2068, 0.8385]], "relaxed_in": "r²SCAN+U (U = 2.5 eV on Fe)", "starting_structure": "a measured one from the Crystallography Open Database"}, "ground_state": {"method": "r²SCAN+U", "program": "dft", "energy_above_hull_meV_per_atom": 0, "magnetic_order": "antiferromagnetic"}, "notes_on_the_results": {"notes": ["The remaining notes are on the crystal's structure and ground state.", "Learned potentials relaxed some other structures of this formula and put them higher, and DFT didn't calculate them, so one may still be lower.", "The electrons with a U may settle in several states, and this is the lowest that a search found in this cell."]}, "run_times": {"this_property": ["r²SCAN+U single point with electric field gradients (24 atoms, 175 k-points, spin-polarised): 37 s on 16 vCPUs (AMD EPYC)."]}}